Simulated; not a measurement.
{"formula": "NiSnF6·6H2O", "space_group": "R-3", "property": "band gap and magnetic moments under pressure", "method": {"name": "r²SCAN+U+rVV10 (U = 2.4 eV on Ni), from cells of slightly less and more volume with the shape and atoms relaxed, at 0 K", "program": "dft", "known_error": "In our tests of r²SCAN on nine mostly stiff crystals without moments, the gap's dE/d ln V was on average 1.0 eV from the measured one and its dE/dP 7 meV per GPa, though a soft crystal's error per GPa can be many times that, and those tests say nothing of a magnet's slopes."}, "notes": ["The slopes leave out spin–orbit coupling, which can change them.", "The remaining notes are on the crystal's structure and ground state.", "In our tests on oxides of divalent Mn or Ni, the gap in r²SCAN with a U was mostly too narrow, by up to 1.8 eV.", "r²SCAN+U+rVV10 can choose the wrong magnetic order, or give one to a crystal that really has none."], "caution": "Some of these results are doubtful; see the notes after them.", "structure": {"cell": {"a": 9.608, "c": 9.85}, "sites": [["Ni", "3a", 0, 0, 0], ["Sn", "3b", 0, 0, 0.5], ["O", "18f", 0.0113, 0.1828, 0.8854], ["H", "18f", 0.038, 0.1938, 0.7893], ["H", "18f", 0.0527, 0.5898, 0.7676], ["F", "18f", 0.082, 0.1927, 0.6157]], "relaxed_in": "r²SCAN+U+rVV10 (U = 2.4 eV on Ni)", "starting_structure": "a calculated one from the Open Quantum Materials Database"}, "values": {"gap_slope_with_pressure_meV_per_GPa": null, "gap_slope_with_log_volume_eV": null, "least_direct_gap_slope_with_log_volume_eV": null, "log_moment_slope_with_log_volume": null, "hydrostatic_bulk_modulus_GPa": null}, "ground_state": {"method": "r²SCAN+U+rVV10", "program": "dft", "energy_above_hull_meV_per_atom": 0, "band_gap_eV": 4.19, "band_gap_with_spin_orbit_eV": 4.17, "magnetic_order": "ferromagnetic", "kind_of_order_is_decided_in_this_method": false}, "notes_on_the_results": {"notes": ["Under pressure the structure rearranges, with atoms moving by up to 0.15 Å, so the numbers that follow may be far off, and don't count as results. With 2% less and more volume (steps of 0.02 in ln V), and the shape and atoms relaxed, in the same magnetic order, the pressure changes by +0.18 and −0.34 GPa, which is a bulk modulus of 13.2 GPa. Each 1% of volume changes a by 0.30% and c by 0.40%. The r²SCAN+U+rVV10 gap changes by +7 meV when squeezed and by +19 meV when stretched. Those make no single slope. The squeezed side alone gives a dE/d ln V of −0.33 eV and the stretched side 0.97, and neither counts as a result. The least direct gap changes by −5 meV when squeezed and by +23 meV when stretched. Those make no single slope. The squeezed side alone gives a dE/d ln V of 0.23 eV and the stretched side 1.14, and neither counts as a result. The integral of the spin density's size, which is 0.08 μB per atom, changes by 0.00% when squeezed and by −0.01% when stretched, so d ln m/d ln V is 0.00. The net moment doesn't change.", "Its elastic constants didn't settle whether the structure is mechanically stable, and these results are for it with its symmetry kept.", "The remaining notes are on the crystal's structure and ground state.", "The magnetic order is undecided, since the lowest states are too close to rank with confidence."]}, "run_times": {"this_property": ["r²SCAN+U+rVV10 relaxation in a fixed cell, 7 runs (26 atoms, 160 k-points, spin-polarised): from 19 s (1 step) to 49 s (8 steps) on 16 vCPUs (AMD EPYC), summing to 3.7 min.", "r²SCAN+U+rVV10 single point with band energies, 3 runs (26 atoms, 160 k-points, bands at 39 k-points, spin-polarised): 11 to 20 s each on 16 vCPUs (AMD EPYC), summing to 47 s.", "Together these used 72 vCPU-minutes."]}}